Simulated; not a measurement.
{"formula": "C4H12AlLi", "space_group": "P2_1/c", "property": "refractive index and optical absorption", "method": {"name": "r²SCAN+rVV10 by independent particles, moved to HSE06's gap, without excitons, local fields, phonons or spin–orbit coupling", "program": "dft", "known_error": "In our tests on 54 crystals with direct gaps over 1.2 eV, it missed the refractive index measured below the gap by 3% on average, while Abbe numbers were about a quarter too high, and absorption near the edge was often only half the measured."}, "notes": ["Local fields would lower the index and the absorption most for light polarised perpendicular to its layers. In our tests on four layered semiconductors, that index less the one within the layers was 0.2 to 0.6 too high, so a large birefringence may be half the real one, and a small one many times too small or of the wrong sign.", "The remaining notes are on the crystal's structure and ground state.", "The gap in r²SCAN+rVV10 is typically 20 to 30% too narrow, by our tests."], "structure": {"cell": {"a": 6.199, "b": 11.378, "c": 10.474, "beta": 117.81}, "sites": [["Li", "4e", 0.1671, 0.0651, 0.2731], ["Al", "4e", 0.2045, 0.6929, 0.254], ["C", "4e", 0.0949, 0.1558, 0.4363], ["C", "4e", 0.201, 0.6027, 0.4203], ["C", "4e", 0.1968, 0.6337, 0.7848], ["C", "4e", 0.5048, 0.6429, 0.241], ["H", "4e", 0.0306, 0.6096, 0.791], ["H", "4e", 0.0481, 0.6082, 0.4457], ["H", "4e", 0.0422, 0.1931, 0.5142], ["H", "4e", 0.1425, 0.0642, 0.4724], ["H", "4e", 0.1974, 0.5927, 0.6903], ["H", "4e", 0.2498, 0.5096, 0.4248], ["H", "4e", 0.2648, 0.2014, 0.4583], ["H", "4e", 0.3528, 0.6434, 0.5144], ["H", "4e", 0.3578, 0.6052, 0.883], ["H", "4e", 0.3882, 0.0858, 0.1664], ["H", "4e", 0.4478, 0.5935, 0.1403], ["H", "4e", 0.6149, 0.7189, 0.243]], "relaxed_in": "r²SCAN+rVV10", "starting_structure": "a calculated one from the Materials Project"}, "values": {"refractive_index_at_long_wavelengths": 1.56, "electronic_permittivity": 2.44, "refractive_index_at_589_nm": 1.58, "refractive_index_at_589_nm_by_polarisation": {"at 4° from a": 1.57, "along b": 1.58, "nearly perpendicular to the ab plane": 1.59}, "birefringence_at_long_wavelengths": 0.009, "birefringence_at_589_nm": 0.011, "abbe_number": 48, "onset_of_direct_absorption_at_1_per_μm_eV": 5.9, "onset_above_band_gap_eV": 0.04, "onset_of_direct_absorption_at_10_per_μm_eV": 7.06, "direct_absorption_at_589_nm_per_μm": 0, "efficiency_of_an_ideal_solar_cell_0.5_μm_thick_by_direct_absorption_percent": 0.0}, "ground_state": {"method": "r²SCAN+rVV10", "program": "dft", "energy_above_hull_meV_per_atom": 45, "magnetic_order": "none"}, "notes_on_the_results": {"notes": ["Every transition is moved up by 0.95 eV, which makes the least direct gap 5.85 eV, as in HSE06. That is also its band gap.", "The transition across r²SCAN+rVV10's least direct gap, at Γ, is allowed: its Kane energy 2|p|²/m is 1.21 eV, as a mean over polarisations.", "Some polarisation reaches 1 per μm at 5.86 eV, and at 6.20 eV all of them do, a spread of 0.34 eV. The first polarisation lies perpendicular to the ab plane and the last along a, 88° apart.", "Up to 13 eV, the mean ε₂, smoothed by 0.1 eV, has peaks of 1.8 at 8.0 eV and 4.1 at 11.7 eV.", "The onsets share the error of HSE06's gap. In our tests on crystals other than halides to which it gave 4 to 6 eV, HSE06 missed 14 measured band gaps by 0.4 eV on average, nearly always too narrow, and 28 edges of absorption by as much, either way."]}, "run_times": {"this_property": ["HSE06 single point with band energies (72 atoms, 12 k-points, bands at 6 k-points): 30 s on 32 vCPUs (Intel Xeon).", "r²SCAN+rVV10 single point with independent-particle optics (72 atoms, 36 k-points, 233 bands, k·p interpolation between the k-points): 1.7 min on 16 vCPUs (Intel Xeon).", "r²SCAN+rVV10 single point with independent-particle optics (72 atoms, 36 k-points, 1 k-point for the optics, 113 empty bands): 29 s on 16 vCPUs (Intel Xeon).", "Together these used 51 vCPU-minutes."]}}